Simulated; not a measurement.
{"formula": "FeGa2Se4", "space_group": "P-42m", "property": "refractive index and optical absorption", "method": {"name": "r²SCAN by independent particles, moved to HSE06's gap, without excitons, local fields, phonons or spin–orbit coupling", "program": "dft", "known_error": "We have no test on magnets, and in our tests on 54 other crystals with direct gaps over 1.2 eV, it missed the refractive index measured below the gap by 3% on average."}, "notes": ["HSE06 can open a false gap in a magnetic chalcogenide, pnictide or intermetallic compound of V, Cr, Fe, Co or Ni that is really a metal, or make a real gap far too wide: in one of our tests three times the measured one.", "The onsets share the error of HSE06's gap. In our tests on 44 magnetic insulators of 3d metals, HSE06 missed the measured gap, mostly an edge of absorption, by 0.7 eV on average, and was usually too wide.", "The remaining notes are on the crystal's structure and ground state.", "r²SCAN can choose the wrong magnetic order, or give one to a crystal that really has none."], "caution": "Some of these results are doubtful; see the notes after them.", "values": {"refractive_index_at_long_wavelengths": 2.58, "electronic_permittivity": 6.65, "refractive_index_at_589_nm": 2.92, "refractive_index_at_589_nm_by_polarisation": {"across c": 2.91, "along c": 2.94}, "birefringence_at_long_wavelengths": 0.069, "birefringence_at_589_nm": 0.056, "abbe_number": null, "onset_of_direct_absorption_at_1_per_μm_eV": 2.16, "onset_above_band_gap_eV": 0.07, "onset_of_direct_absorption_at_10_per_μm_eV": 2.95, "direct_absorption_at_589_nm_per_μm": 0.016, "efficiency_of_an_ideal_solar_cell_0.5_μm_thick_by_direct_absorption_percent": 18.3}, "structure": {"cell": {"a": 5.442, "c": 5.73}, "sites": [["Fe", "1a", 0, 0, 0], ["Ga", "2f", 0.5, 0, 0.5], ["Se", "4n", 0.2619, 0.2619, 0.2418]], "relaxed_in": "r²SCAN", "starting_structure": "a calculated one from the Materials Project"}, "ground_state": {"method": "r²SCAN", "program": "dft", "energy_above_hull_meV_per_atom": 3, "magnetic_order": "antiferromagnetic"}, "notes_on_the_results": {"notes": ["Every transition is moved up by 1.05 eV, which makes the least direct gap 2.09 eV, as in HSE06. That is also its band gap.", "The transition across r²SCAN's least direct gap is forbidden or nearly so: its Kane energy 2|p|²/m is under 0.01 eV. The first transition at that point whose mean Kane energy is 1 eV or more lies 0.39 eV higher.", "The polarisations' onsets lie close together: their spread, from where one reaches 1 per μm to where all do, is 0.02 eV.", "Up to 9 eV, the mean ε₂, smoothed, has a peak of 9.0 at 7.0 eV.", "Light of 589 nm lies above the direct gap, so the index there is the real part of a complex one, which we haven't tested and which can change fast with the wavelength. The mean index rises by 0.1768 from 656 to 486 nm, for an Abbe number of 10.9, which doesn't count, since the crystal absorbs at or near those wavelengths.", "Sunlight (AM1.5G) offers 12.7 mA/cm² above the band gap of 2.09 eV, of which a film 500 nm thick on a mirror, with no reflection at its front, absorbs 11.1. With only the radiative loss of a perfect absorber with that gap, a film's efficiency would be 18.3%. That is as uncertain as the absorption near the edge.", "The shift exceeds the gap that it corrects, so the strength of the absorption near the edge is uncertain. Where that absorption is strong, the index is uncertain too, even at long wavelengths. In a magnet one shift for all transitions is crude, and those within an ion's own shell, which colour many such crystals, are missing.", "The order of its spins splits polarisations that the given structure makes alike, so the spread of the onsets is unsure, and the birefringence may owe something to that order.", "The remaining notes are on the crystal's structure and ground state.", "Without a U, the gap in r²SCAN of a compound with moments on an open d shell can be several times too narrow."]}, "run_times": {"this_property": ["HSE06 single point with band energies (14 atoms, 36 k-points, bands at 3 k-points, spin-polarised): 5.4 min on 16 vCPUs (AMD EPYC).", "r²SCAN single point with independent-particle optics, 2 runs (14 atoms, 128 k-points, spin-polarised): 34 s (1 k-point for the optics, 31 empty bands) and 12 min (73 empty bands) on 16 vCPUs (AMD EPYC).", "Together these used 4.9 vCPU-hours."]}}